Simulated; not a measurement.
{"formula": "TiVO4", "space_group": "Cm", "property": "lattice thermal conductivity", "of": {"temperature_K": 300}, "method": {"name": "the phonons' Boltzmann equation with three-phonon, four-phonon and isotope scattering but none by spins, and wave-like tunnelling between branches, on forces from r²SCAN+U", "program": "The DFT code, phono3py 4.13 and FourPhonon 1.3, with our own scripts for the force constants", "known_error": "In our test of r²SCAN near 300 K on 44 crystals that are bonded in three dimensions, it lay typically 13% above single crystals' measured values and 50% above polycrystals', and one in ten was off by a factor of 2. None of those was a metal or a magnet, or held hydrogen."}, "notes": ["The crystal is taken as perfectly ordered, and any mixing of its elements on one kind of site, as in a solid solution, would usually lower the conductivity, and greatly if their masses differ widely.", "The conductivity is a mean over directions, for the perfect lattice as it is at 0 K, whether or not that survives to this temperature.", "The force constants were fitted to the forces in 244 randomly displaced supercells, with Born charges found by perturbation theory with PBEsol+U, on the crystal as relaxed in that, with a U of 2.4 eV on V.", "The forces are those of the ferromagnetic state that was calculated, at 0 K. Heat that the spins carry is left out, and so is their scattering of phonons. That scattering would lower the lattice's part, above all where the spins are disordered. In our test at 300 K, MnF₂, MnO and MnTe, and NiO and Fe₂O₃ with a U, came out at 0.7 to 1.4 times their measured conductivities, but Cr₂O₃ at 3.4 times.", "The strongest bonds set the cubic forces' share, which says little of a loosely held atom.", "The carriers' medians are weighted by the heat that each mode carries, and that of the free path needn't be the product of the other two. These medians follow whichever modes still carry the heat, so more scattering can raise them.", "Branches are counted from the lowest at each wavevector.", "The phonons' mesh has 1,950 wavevectors, and a listed mode's share of the heat is that of all its equivalent wavevectors together. The modes nearest Γ also stand for the longer waves that the mesh misses, so their shares, and those of the lowest frequencies, depend on the mesh.", "Tunnelling between branches is in the conductivity, and is left out of the shares of the heat and of the medians.", "The grains' walls are taken to scatter every phonon. The values by axis within one grain have the bulk crystal's tunnelling.", "An element's sites are numbered in the order in which the structure lists them.", "The heat capacity and the diffusivity too are the vibrations' alone.", "Wavevectors q are in the reciprocal axes of the conventional cell.", "The remaining notes are on the crystal's structure and ground state.", "r²SCAN+U can choose the wrong magnetic order, or give one to a crystal that really has none.", "A U can give moments to a compound with one d electron that really has none, as it does the metal SrVO₃, and VO₂, whose ions really pair."], "structure": {"cell": {"a": 10.226, "b": 3.829, "c": 3.694, "beta": 110.49}, "sites": [["Ti", "2a", 0, 0, 0], ["V", "2a", 0.263, 0, 0.7097], ["O", "2a", 0.0526, 0, 0.5463], ["O", "2a", 0.223, 0, 0.214], ["O", "2a", 0.4612, 0, 0.9515], ["O", "2a", 0.8012, 0, 0.7953]], "relaxed_in": "r²SCAN+U (U = 1.4 eV on Ti and 1 eV on V)", "starting_structure": "a calculated one from the Materials Project"}, "values": {"conductivity_W_per_m_K": 13, "conductivity_by_axis_W_per_m_K": {"a": 9.1, "b": 14, "c": 15}, "principal_conductivities_W_per_m_K": [8.6, 14, 15], "isotopically_pure_conductivity_W_per_m_K": 13, "conductivity_in_100_nm_grains_W_per_m_K": 8.6, "conductivity_by_axis_within_one_100_nm_grain_W_per_m_K": {"a": 5.4, "b": 10, "c": 11}, "frequency_below_which_heat_is_carried_in_100_nm_grains_cm-1": {"50%": 128, "90%": 311}, "percent_of_heat_by_the_lowest_three_branches_in_100_nm_grains": 71, "lattice_thermal_diffusivity_mm2_per_s": 4.7, "isochoric_heat_capacity_MJ_per_m3_K": 2.69, "heat_carriers": {"median_free_path_nm": 31, "median_speed_km_per_s": 3.9, "median_lifetime_ps": 6.6, "percent_of_heat_capacity_that_carries_half_the_heat": 1.6}, "frequency_below_which_heat_is_carried_cm-1": {"50%": 99, "90%": 278}, "percent_of_heat_by_frequency_cm-1": {"0 to 50": 22, "50 to 100": 29, "100 to 150": 22, "150 to 200": 8, "200 to 250": 6, "250 to 300": 5, "300 to 350": 4, "over 350": 4}, "percent_of_heat_by_branch": {"1": 32, "2": 29, "3": 19, "4": 3, "5": 4, "6": 3, "7 to 18": 10}, "modes_that_carry_the_most_heat": [{"branch": 2, "at": "q = (1/5, 0, 0)", "equivalent_wavevectors": 2, "frequency_cm-1": 32, "speed_km_per_s": 4.7, "lifetime_ps": 150, "percent_of_heat": 3.0}, {"branch": 2, "at": "q = (0, 1/13, 0)", "equivalent_wavevectors": 2, "frequency_cm-1": 26, "speed_km_per_s": 3.9, "lifetime_ps": 160, "percent_of_heat": 2.4}, {"branch": 1, "at": "q = (0, 0, 1/15)", "equivalent_wavevectors": 2, "frequency_cm-1": 25, "speed_km_per_s": 3.9, "lifetime_ps": 180, "percent_of_heat": 2.3}, {"branch": 3, "at": "q = (1/5, 0, 0)", "equivalent_wavevectors": 2, "frequency_cm-1": 50, "speed_km_per_s": 7.4, "lifetime_ps": 34, "percent_of_heat": 1.8}, {"branch": 1, "at": "q = (0, 1/13, 0)", "equivalent_wavevectors": 2, "frequency_cm-1": 20, "speed_km_per_s": 3.4, "lifetime_ps": 130, "percent_of_heat": 1.4}, {"branch": 1, "at": "q = (1/5, 0, −1/15)", "equivalent_wavevectors": 2, "frequency_cm-1": 27, "speed_km_per_s": 3.6, "lifetime_ps": 110, "percent_of_heat": 1.4}, {"branch": 2, "at": "q = (1/5, 1/13, 0)", "equivalent_wavevectors": 4, "frequency_cm-1": 42, "speed_km_per_s": 4.3, "lifetime_ps": 45, "percent_of_heat": 1.4}, {"branch": 3, "at": "q = (0, 1/13, 1/15)", "equivalent_wavevectors": 4, "frequency_cm-1": 80, "speed_km_per_s": 8.3, "lifetime_ps": 12, "percent_of_heat": 1.3}], "heat_capacity_weighted_anharmonic_linewidth_percent_of_frequency": 2.2, "cubic_forces_at_classical_thermal_displacements_percent_of_harmonic": 14, "four_phonon_percent_of_heat_carrying_phonons_scattering": 6, "tunnelling_percent_of_conductivity": 3}, "ground_state": {"method": "r²SCAN+U", "program": "dft", "energy_above_hull_meV_per_atom": 28, "magnetic_order": "ferromagnetic"}, "notes_on_the_results": {"notes": ["The direction of the lowest principal value lies 5° from the normal to b and c.", "The conductivity would be 7% higher without four-phonon scattering, and 1% lower in the relaxation-time approximation.", "Our own correction for the longest sound waves, which phono3py's mesh samples poorly, gives 11% of the conductivity.", "Tunnelling isn't calculated again for the mean values without four-phonon scattering, with one isotope of each element and in grains, but is held at 0.41 W/(m K).", "By the fitted force constants, the lowest optical mode at Γ is 177 cm⁻¹, moving the atoms mostly along b, with 52% of its kinetic energy on Ti, 29% on V and 19% on O (13% on O2); and the lowest mode of the waves that double the cell, at the zone-boundary point q = (1, 0, 0), is 66 cm⁻¹, moving the atoms mostly along b, with 38% of its kinetic energy on Ti, 38% on O (10% on O2) and 24% on V.", "A separate calculation of its harmonic spectrum, by frozen waves, found no imaginary mode at its own wavevectors.", "The remaining notes are on the crystal's structure and ground state.", "Another structure of this formula, one from Alexandria in space group C2/m, lies 23 meV per atom below the crystal."]}, "run_times": {"this_property": ["Drawing of randomly displaced supercells: 1 s on 4 vCPUs (Intel Xeon).", "r²SCAN+U single point, 162 runs (spin-polarised): from 13 s (18 atoms, 45 k-points) to 49 s (30 atoms, 60 k-points) on 16 vCPUs (AMD EPYC), summing to 53 min.", "r²SCAN+U single point, 86 runs (spin-polarised): from 18 s (18 atoms, 18 k-points) to 44 s (24 atoms, 18 k-points) on 4 vCPUs (AMD EPYC), summing to 46 min.", "PBEsol+U single point, 6 runs (6 atoms, spin-polarised): from 5 s (75 k-points, light settings) to 22 s (576 k-points) on 4 vCPUs (AMD EPYC), summing to 71 s.", "PBEsol+U search for the lowest filling of the orbitals, 2 runs (6 atoms, 32 k-points, spin-polarised, light settings): 3 to 11 s each on 4 vCPUs (AMD EPYC).", "PBEsol+U relaxation (6 atoms, 256 k-points, spin-polarised, 7 steps): 26 s on 4 vCPUs (AMD EPYC).", "PBEsol+U single point with band energies (6 atoms, 540 k-points, bands at 433 k-points, spin-polarised): 41 s on 16 vCPUs (AMD EPYC).", "PBEsol+U single point with band energies, 2 runs (6 atoms, 540 k-points, spin-polarised): 17 s (bands at 15 k-points) and 18 s (bands at 32 k-points) on 4 vCPUs (AMD EPYC).", "PBEsol+U DFPT permittivity and Born charges with their ground state (6 atoms, 336 k-points, 384-point k-mesh for the field's response in a reduced basis, 1,120-point k-mesh for the sum of the electric susceptibility, spin-polarised): 2.5 min on 16 vCPUs (AMD EPYC).", "phono3py and FourPhonon, phonon Boltzmann transport with three-phonon scattering and randomly sampled four-phonon processes, after a fit of force constants to given forces (6 atoms, 1,950 three-phonon q-points): 5.1 min on 16 vCPUs (Intel Xeon).", "Together these used 19 vCPU-hours."]}}